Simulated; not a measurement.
{"formula": "CsNO2", "space_group": "P3_121", "property": "point defect", "of": {"defect": "Cl on O's site"}, "method": {"name": "HSE06 supercell at one k-point, with the atoms held where r²SCAN left them after a search in PBEsol, and corrected for its size", "program": "VASP 6.6.1, with our DFT code for the band gap and the permittivities, and pydefect 0.10.1 for the correction"}, "notes": ["Charges from +1 to −1 were calculated, in a supercell of 48 atoms whose images lie 9.9 Å apart. There, at one mean-value k-point, away from Γ, VASP relaxed twelve defect structures with PBEsol, and then, with r²SCAN, the best at each charge that the defect held. A relaxation stops, often at its first step in the second functional, once it is predicted to gain under 4 meV more in the first or 8 meV in the second, and that gain is counted. One that runs out of steps may have up to 50 meV left. The size correction (after Kumagai and Oba) uses a static permittivity of 6.1 to 6.8 by axis.", "Each charge's spin was chosen at a k-point that splits degenerate levels, and in PBEsol unless another came close there, so a higher one may be the true one. Only the nearest neighbours are listed, so longer bonds may be left out.", "The remaining notes are on the crystal's structure and ground state.", "The gap in r²SCAN is typically 20 to 30% too narrow, by our tests."], "caution": "Some of these results are doubtful; see the notes after them.", "structure": {"cell": {"a": 5.934, "c": 7.889}, "sites": [["Cs", "3a", 0.303, 0, "1/3"], ["N", "3b", 0.3166, 0, "5/6"], ["O", "6c", 0.1087, 0.4847, 0.0524]], "relaxed_in": "r²SCAN", "starting_structure": "a calculated one from the Materials Project"}, "values": {"host_band_gap_eV": 4.29, "stable_charges": null, "transition_levels": [{"charges": "+1/0", "above_valence_band_eV": 0.61, "below_conduction_band_eV": 3.68}, {"charges": "0/-1", "above_valence_band_eV": null, "below_conduction_band_eV": null}]}, "ground_state": {"method": "r²SCAN", "program": "our DFT code", "energy_above_hull_meV_per_atom": 0, "magnetic_order": "none"}, "notes_on_the_results": {"notes": ["VASP then ran HSE06 on three of the defect's structures and on the perfect cell, with the atoms held. Those are the states that were stable in r²SCAN or might become so, and the hybrid hasn't tested any other charge. The valence-band top is the perfect cell's highest level, moved by r²SCAN's step from its k-point to the true top, and the gap of 4.3 eV is HSE06's by our DFT code.", "The study in r²SCAN has these doubts. At a charge of −1, but for the move of the conduction-band bottom to HSE06's, electrons are bound hardly more deeply than in the perfect crystal, if at all, and may lie on the host. So that charge isn't counted. Whether a charge more negative than 0 is stable isn't known, since that turns on an energy that this method can't give. The hybrid ran only on its structures, so a level beside a charge of −1 isn't settled here either.", "As the Fermi level rises through the gap, the defect's charge seems to go from +1 to 0, then −1. (+1/0) lies 0.61 eV above the valence-band top and 3.68 eV below the conduction-band bottom. (0/−1) isn't settled, and came out 2.75 eV above the valence-band top and 1.54 eV below the conduction-band bottom.", "Counting from the valence-band top, the study from r²SCAN's energies, in the same gap, has (+1/0) at 0.79 eV; (0/−1) at 2.69 eV. Not all of that study's levels are settled.", "At a charge of +1, it has 1 N at 2.10 Å, where O had 1 N at 1.26 Å, and one N atom has moved 1.0 Å away from the defect's site. At a charge of 0, with one unpaired electron and 97% of the atoms' spin on one N and one O, it has 1 N at 2.31 Å and 2 Cs at 3.30 Å, where O had 1 N at 1.26 Å and 2 Cs at 3.09 to 3.19 Å, and one N atom has moved 1.1 Å away from the defect's site. At a charge of −1, with two unpaired electrons and 97% of the atoms' spin on one N and one O, it has 3 N at 3.03 to 3.77 Å, 3 O at 3.07 to 3.50 Å and 6 Cs at 3.17 to 4.06 Å, where O had 2 N at 1.26 to 3.18 Å, 3 O at 2.12 to 3.38 Å and 5 Cs at 3.09 to 4.22 Å, and lies 0.4 Å off the site, and one N atom has moved 1.6 Å away from the defect's site.", "At a charge of +1, HSE06 leaves a force of 1.0 eV/Å, net of any in the perfect cell, on an atom, so that state might gain up to some tenths of an eV by relaxing.", "In the study in r²SCAN, the last hole at a charge of +1 is bound hardly more deeply, if at all, than one that traps itself in the perfect crystal, which gains 1.28 eV with its self-interaction avoided. So it may belong or pass to the host, and that charge may not be stable. HSE06 often makes so wide a gap too narrow, by a few tenths of an eV or, in the widest, by over 2 eV, so levels may lie further from one edge or both than is given, and one just inside the true gap may be missed."], "on_the_method": {"known_error": "Twenty donors' levels were 0.13 eV from measured ones on average, but the eight deeper than 0.1 eV were 0.3 off and the worst 1.2."}}, "run_times": {"this_property": ["Our DFT code, r²SCAN single point (12 atoms, 36 k-points): 9 s on 4 vCPUs (Intel Xeon).", "Our DFT code, HSE06 single point with band energies (12 atoms, 36 k-points, bands at 3 k-points): 27 s on 16 vCPUs (AMD EPYC).", "Our DFT code, r²SCAN single point with band energies (12 atoms, 100 k-points, bands at 4 k-points): 20 s on 4 vCPUs (Intel Xeon).", "Our DFT code, r²SCAN DFPT Γ-point phonons, permittivity and Born charges with their ground state (12 atoms, 100 k-points, further k-points of its own for the field's response): 17 s on 16 vCPUs (AMD EPYC).", "pydefect, finite-size charge corrections, 13 runs: 2 to 3 s each on 4 vCPUs, summing to 32 s.", "Its runs, timed or not, include those on the perfect crystal, and the semilocal search for the defect's structures."]}}